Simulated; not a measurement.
{"formula": "Au5In4Ga", "space_group": "P1", "property": "relaxed structure and formation energy", "method": {"name": "r²SCAN", "program": "dft", "known_error": "On alloys and other crystals with few anions or none in our tests, it missed measured formation enthalpies by 0.05 eV per atom and volumes by 1.5% on average. Its competing phases and elements may have used any of our builds. Put on one zero, their energies agreed within 0.13 meV per atom in nine of ten, but about one magnetic run in fifty ended in another state."}, "notes": ["The values with spin–orbit coupling rest on a further run, with no atom moved. All the others leave it out.", "The hull is built from a list of measured and predicted phases of these elements, in the same method. Most of those were relaxed by a learned potential and then loosely by DFT, which in a few left the potential's cell as it was.", "In our tests the cohesive energies of 22 transition metals missed by 0.4 eV per atom on average, and a compound carries its elements' errors in proportion.", "The states at the Fermi level are averaged over about 0.1 eV.", "A label such as Au1 counts that element's sites, in the structure's order.", "The formation energy is relative to fcc Au, tetragonal In and α-Ga.", "Our list of phases has no other structure of this formula, so none was compared."], "values": {"formation_energy_eV_per_atom": -0.212, "energy_above_hull_meV_per_atom": 55, "cohesive_energy_eV_per_atom": 3.17, "band_gap_eV": 0.0, "states_at_fermi_level_per_eV_per_atom": 0.33, "unenhanced_sommerfeld_coefficient_mJ_per_K2_per_mol_of_atoms": 0.77, "density_g_per_cm3": 12.07, "volume_Å3_per_atom": 20.82, "magnetic_order": "none", "formation_energy_with_spin_orbit_eV_per_atom": -0.215, "band_gap_with_spin_orbit_eV": 0.0, "states_at_fermi_level_with_spin_orbit_per_eV_per_atom": 0.33, "dimensions_of_bonding": 3, "is_polar": true, "nearest_neighbours_Å": {"Au–Ga": 2.61, "Au–In": 2.76}, "neighbours": {"Au1": "5 In at 2.78 to 3.21 Å, 4 Au at 2.97 to 3.10 Å and 1 Ga at 3.19 Å", "Au2": "2 Ga at 2.63 and 2.89 Å, 4 In at 2.82 to 3.08 Å and 3 Au (1 at 2.97, 1 at 3.06 and 1 at 3.08 Å)", "Au3, Au4 and Au5": "1 Ga at 2.61 to 2.65 Å, 5 In at 2.76 to 3.06 Å and 3 Au at 2.91 to 3.19 Å", "In1 and In4": "6 Au at 2.76 to 3.00 Å, 1 Ga at 3.16 to 3.34 Å and 1 In at 3.33 to 3.44 Å", "In2": "6 Au at 2.81 to 3.06 Å, 4 In at 3.44 to 3.59 Å and 1 Ga at 3.50 Å", "In3": "6 Au at 2.79 to 3.21 Å, 4 In at 3.33 to 3.63 Å and 2 Ga at 3.34 and 3.45 Å", "Ga": "6 Au at 2.61 to 3.19 Å and 5 In at 3.16 to 3.50 Å"}, "lowest_mixture_of_other_formulas": [{"formula": "AuIn", "space_group": "Cmcm", "share_of_atoms": 0.8, "formation_energy_eV_per_atom": -0.28, "structure_is_from": "our own calculations"}, {"formula": "AuGa", "space_group": "Pnma", "share_of_atoms": 0.2, "formation_energy_eV_per_atom": -0.219, "structure_is_from": "the Materials Project"}], "energy_above_that_mixture_meV_per_atom": 55}, "structure": {"cell": {"a": 5.457, "b": 6.419, "c": 6.515, "alpha": 89.04, "beta": 102.21, "gamma": 110.7}, "sites": [["Au", "1a", 0, 0, 0], ["Au", "1a", 0.132, 0.8501, 0.623], ["Au", "1a", 0.5294, 0.6726, 0.1716], ["Au", "1a", 0.6773, 0.527, 0.8107], ["Au", "1a", 0.875, 0.1626, 0.3829], ["In", "1a", 0.0256, 0.6061, 0.2384], ["In", "1a", 0.1184, 0.4081, 0.7836], ["In", "1a", 0.4249, 0.2709, 0.4122], ["In", "1a", 0.5301, 0.0968, 0.9722], ["Ga", "1a", 0.5813, 0.824, 0.561]], "relaxed_in": "r²SCAN", "before_relaxation": {"source": "a calculated one from the Alexandria database", "space_group": "P1", "cell": {"a": 5.577, "b": 6.448, "c": 6.588, "alpha": 90.15, "beta": 102.46, "gamma": 111.05}, "sites": [["Au", "1a", 0, 0, 0], ["Au", "1a", 0.112, 0.8495, 0.6182], ["Au", "1a", 0.5059, 0.6631, 0.1616], ["Au", "1a", 0.6674, 0.5292, 0.8058], ["Au", "1a", 0.8598, 0.1453, 0.3719], ["In", "1a", 0.0058, 0.5971, 0.2336], ["In", "1a", 0.1028, 0.4036, 0.7727], ["In", "1a", 0.4163, 0.2643, 0.4057], ["In", "1a", 0.5258, 0.0956, 0.9604], ["Ga", "1a", 0.5592, 0.8177, 0.5555]]}}, "notes_on_the_results": {"notes": ["DFT reaches this structure both by itself and after a learned potential has taken the relaxation's first steps. No distortion of lower symmetry was looked for, except any that an order of spins or orbitals brings, so the crystal may be unstable against one.", "No lower state came from starting with parallel spins."]}, "run_times": {"relaxation_and_ground_state": ["The learned potential PET-MAD, first guess at the structure, which DFT may not use (10 atoms): 16 s on 4 vCPUs (AMD EPYC).", "r²SCAN single point, 2 runs (10 atoms, 48 k-points, spin-polarised): 24 to 27 s each on 4 vCPUs (AMD EPYC).", "r²SCAN single point, 4 runs (10 atoms): from 11 s (168 k-points, light settings) to 30 s (480 k-points) on 16 vCPUs (AMD EPYC), summing to 75 s.", "r²SCAN relaxation, 4 runs (10 atoms): from 18 s (80 k-points, 6 steps) to 1.7 min (480 k-points, 9 steps) on 16 vCPUs (AMD EPYC), summing to 3.7 min.", "r²SCAN single point with band energies (10 atoms, 210 k-points, bands at 574 k-points): 40 s on 16 vCPUs (AMD EPYC).", "r²SCAN single point with density of states (10 atoms, 96 k-points, 768-point k-mesh for the density of states): 23 s on 16 vCPUs (AMD EPYC).", "r²SCAN+SOC single point with density of states (10 atoms, 96 k-points, 768-point k-mesh for the density of states): 1.9 min on 16 vCPUs (AMD EPYC).", "Together these used 2.2 vCPU-hours."]}}